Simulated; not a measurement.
{"formula": "Ba2In2Se5", "space_group": "Pbca", "property": "the gap in a hybrid made for molecules, with unscreened exchange at long range", "method": {"name": "a long-range corrected hybrid, starting from the crystal as relaxed in r²SCAN+rVV10", "program": "dft", "settings": {"hybrid": "CAM-B3LYP"}, "run_in": "CAM-B3LYP", "as_run": ["The DFT code calculated the crystal as relaxed in r²SCAN+rVV10, with no atom moved, in CAM-B3LYP, which has 19% exact exchange at short range and 65% at long range, with parameters fitted to molecules."], "in_general": "CAM-B3LYP (Yanai et al., 2004) and LC-ωPBE (Vydrov and Scuseria, 2006) lack a crystal's screening. Spin–orbit coupling and zero-point motion are left out. Allowing for those, in our tests CAM-B3LYP's gaps were 1 to 3 eV too wide in semiconductors and main-group oxides, and LC-ωPBE's 4 to 5, reaching 5 and 7 with partly filled d shells. CAM-B3LYP was within about 1 eV in alkali halides and alkaline-earth fluorides. The DFT code gives the levels and the moments. Our own scripts find the band edges, taking levels between the k-mesh's points from a like hybrid of shorter range."}, "notes": ["The DFT code calculated the crystal as relaxed in r²SCAN+rVV10, with no atom moved, in CAM-B3LYP, which has 19% exact exchange at short range and 65% at long range, with parameters fitted to molecules."], "structure": {"cell": {"a": 12.254, "b": 13.684, "c": 13.19}, "sites": [["Ba", "8c", 0.0053, 0.1916, 0.0306], ["Ba", "8c", 0.2495, 0.6902, 0.7452], ["In", "8c", 0.0604, 0.5512, 0.1942], ["In", "8c", 0.2285, 0.0272, 0.465], ["Se", "8c", 0.002, 0.7268, 0.2162], ["Se", "8c", 0.0676, 0.5743, 0.8935], ["Se", "8c", 0.0888, 0.0262, 0.8758], ["Se", "8c", 0.2326, 0.0434, 0.146], ["Se", "8c", 0.2419, 0.212, 0.4879]], "relaxed_in": "r²SCAN+rVV10", "starting_structure": "a measured one from the Crystallography Open Database"}, "values": {"band_gap_by_CAM-B3LYP_in_eV": 4.93}, "notes_on_the_results": {"notes": ["Band gap (CAM-B3LYP): 4.93 eV, direct, at Γ. r²SCAN+rVV10's own gap is 1.91 eV, and direct."]}, "run_times": {"this_calculation": ["CAM-B3LYP single point (72 atoms, 2 k-points): 51 min on 32 vCPUs (AMD EPYC)."]}}